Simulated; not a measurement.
{"formula": "CaMg3SiN4", "space_group": "I4_1/a", "property": "orbital make-up of the electronic states", "method": {"name": "r²SCAN, with Löwdin's projections of the states", "program": "our DFT code", "known_error": "In our tests on 61 crystals, our DFT code and VASP agreed within 0.05 eV on a centre and 1 point on a share nine times in ten, but another choice of orbitals often changes a share by 10 to 60% of itself, and typically moves a centre by 0.1 eV, or by 0.3 for an early metal's d and 0.7 for a metal's p."}, "notes": ["Our DFT code projects the states on free atoms' orbitals, made orthogonal by Löwdin's method, and our own script averages over energy, so counts and shares are approximate.", "A shell's centre is the mean energy of the middle 80% of its filled states, over all its element's atoms, and its marks are the means around their 10% and 90% points. Its count includes its share of the bonds, so a formally empty shell has one too.", "What a shell has below the lowest energy that is counted, as in the 2s bands of N, O and F, is left out, so its count can be short.", "Energies are from the valence-band top, and states are counted down to −12 eV. A shell may have gaps between its marks, so its centre is a mean and needn't be a level. Weight in a distant band can pull a mark far out, and the centre too.", "The shares of the highest filled and the lowest empty state are means over any states that are degenerate with them. Those within 0.3 eV can differ, since a flatter band nearby can outweigh that state.", "The empty d shell of Ca is projected on for the shares, and not for the counts.", "The d shell of Ca is wide enough to take in part of the neighbours' states, so its weight in the filled states can be too high.", "The remaining notes are on the crystal's structure and ground state.", "The gap in r²SCAN is typically 20 to 30% too narrow, by our tests."], "caution": "Some of these results are doubtful; see the notes after them.", "structure": {"origin_choice": 2, "cell": {"a": 11.376, "c": 13.413}, "sites": [["Ca", "16f", 0.2255, 0.0148, 0.4037], ["Mg", "16f", 0.0067, 0.3841, 0.3221], ["Mg", "16f", 0.0155, 0.0886, 0.0605], ["Mg", "16f", 0.0294, 0.094, 0.5612], ["Si", "16f", 0.0399, 0.0693, 0.8032], ["N", "16f", 0.0398, 0.3992, 0.9137], ["N", "16f", 0.0539, 0.4289, 0.699], ["N", "16f", 0.0877, 0.4226, 0.1843], ["N", "16f", 0.0992, 0.42, 0.4537]], "relaxed_in": "r²SCAN", "starting_structure": "a measured one from the Crystallography Open Database"}, "values": {"filled_shells": {"Si 3p": {"electrons_per_atom": 1.1, "centre_eV": -3.77, "lower_mark_eV": -4.5, "upper_mark_eV": -2.3}, "N 2p": {"electrons_per_atom": 4.9, "centre_eV": -2.05, "lower_mark_eV": -4.6, "upper_mark_eV": -0.4}}, "shares_within_0.3_eV_of_the_valence_band_top_percent": {"N 2p": 92, "Ca 3d": 3, "the rest": 4}, "shares_within_0.3_eV_of_the_conduction_band_bottom_percent": {"Ca 3d": 8, "N 2p": 7, "Si 3p": 1, "the rest": 84}, "shares_of_the_highest_filled_state_percent": {"N 2p": 94, "Ca 3d": 2, "the rest": 4}, "shares_of_the_lowest_empty_state_percent": {"Ca 3d": 6, "N 2p": 3, "the rest": 91}}, "ground_state": {"method": "r²SCAN", "program": "our DFT code", "energy_above_hull_meV_per_atom": 0, "magnetic_order": "none"}, "notes_on_the_results": {"notes": ["The rest of the states lies in shells that aren't named, such as most elements' outer s, or in no orbital, as between the atoms. At the conduction-band bottom it is so large that the named shells are a poor description. Most metals' empty p shells aren't projected on, so their neighbours' counts and shares take in part of that weight."]}, "run_times": {"this_property": ["Our DFT code, r²SCAN single point with density of states, 2 runs (72 atoms, 3×3×3 k-mesh, 7×7×7 k-mesh for the density of states): 3.3 to 3.5 min each on 16 vCPUs (AMD EPYC).", "Of these, the runs added for the analysis of the shells (methods run: r²SCAN) used 57 vCPU-minutes.", "Of these, the runs added for the analysis of the band edges (methods run: r²SCAN) used 53 vCPU-minutes.", "A calculation may also rest on runs that weren't added for it."]}}